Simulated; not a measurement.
{"formula": "Ti2NbMo2", "space_group": "R-3m", "property": "electric field gradients and quadrupole couplings", "method": {"name": "r²SCAN", "program": "dft", "known_error": "In our tests on 74 crystals, none a known magnet or with a U, 83 quadrupole couplings lay typically 10% from the measured ones, but small ones can be far off, and in four salts with nearly degenerate d orbitals Fe's Mössbauer splittings were mostly 1.6 to 3 times too large."}, "notes": ["The gradients are for atoms at rest. Vzz is the tensor's principal value of largest size. A coupling is the size of eQVzz/h, for the isotope's tabulated quadrupole moment Q (Stone, IAEA, INDC(NDS)-0833, 2021).", "The gradients are those of the magnetic state, whose order, uneven filling of the orbitals or slight distortion can give a site a gradient or an asymmetry that the structure's symmetry forbids. Where it makes a site's atoms differ, the largest is given. An NQR line leaves out the hyperfine field of that order, which would split it."], "caution": "Some of these results are doubtful; see the notes after them.", "values": {"sites": {"Ti": {"Vzz_1e21_V_per_m2": 0.01}, "Nb": {"Vzz_1e21_V_per_m2": 1.52, "asymmetry": 0.0, "Vzz_axis": "along c (towards a neighbouring Ti)", "isotope": "93Nb", "quadrupole_coupling_size_MHz": 11.7, "highest_NQR_line_MHz": 1.96}, "Mo": {"Vzz_1e21_V_per_m2": -2.56, "asymmetry": 0.0, "isotope": "95Mo", "quadrupole_coupling_size_MHz": 1.36, "highest_NQR_line_MHz": 0.409}}}, "structure": {"cell": {"a": 4.509, "c": 13.996}, "sites": [["Ti", "6c", 0, 0, 0.2096], ["Nb", "3a", 0, 0, 0], ["Mo", "6c", 0, 0, 0.407]], "relaxed_in": "r²SCAN", "starting_structure": "a calculated one from the Open Quantum Materials Database"}, "ground_state": {"method": "r²SCAN", "program": "dft", "energy_above_hull_meV_per_atom": 0, "magnetic_order": "ferromagnetic", "kind_of_order_is_decided_in_this_method": false}, "notes_on_the_results": {"notes": ["By Löwdin's projections, Nb's d orbitals hold 4.37 electrons, and dxy + dx²−y² − (dxz + dyz)/2 − dz² is −0.03, with z along the axis of Vzz. These counts move charge from anions to cations, so they compare only between sites with like neighbours, and to about 0.03 electron. A positive imbalance makes Vzz more positive, but uneven p orbitals, which aren't counted, often outweigh it.", "At Ti and Mo, a coarser mesh of k-points may change the gradient by up to a quarter, or by 0.04 × 10²¹ V/m² where it is small.", "At Ti the asymmetry comes out as 0.00, and 49Ti's coupling and highest NQR line as 0.063 and 0.013 MHz. Only Vzz is given as a value, and it shows only that the gradient is near zero, since in a metal so small a one may be mostly the k-mesh's noise.", "The remaining notes are on the crystal's structure and ground state.", "The magnetic order is undecided, since the lowest states are too close to rank with confidence. DFT often gives a metal weak moments that the real one lacks, so this one's may not be real."]}, "run_times": {"this_property": ["r²SCAN single point with electric field gradients, 2 runs (5 atoms, spin-polarised): 29 s (2,560 k-points) and 49 s (5,400 k-points) on 16 vCPUs (AMD EPYC).", "r²SCAN single point (5 atoms, 11×11×11 k-mesh, spin-polarised): 63 s on 4 vCPUs (AMD EPYC).", "Together these used 25 vCPU-minutes."]}}